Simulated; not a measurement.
{"material": "amorphous SiO₂/largely crystalline HfO₂ with an oxide layer of 50% Rb and 50% Sr, at 10.9×10¹⁴ cations/cm²", "family": "thinner and thicker dipole layers between amorphous silica and largely crystalline hafnia", "design": {"dopant": "Rb", "codopant": "Sr", "share": 50, "cations": 12}, "added_cations_1e14_per_cm2": {"Rb": 5.44, "Sr": 5.44}, "method": "Learned potentials made this structure. NEP89 quenched the two films, and PET-MAD relaxed them, and then, with every mass set to 25 u, melted the middle of the stack at 5000 K, held it at 3200 K for 4.5 ps, cooled it to 1400 K in 9 ps and then to 100 K, and relaxed it. r²SCAN at 500 eV (PAW, Γ point, dipole correction) then relaxed it for up to 12 steps, towards 0.12 eV/Å. Atoms tagged 0 stayed where the potentials put them, and those tagged 2 moved as one body. The undoped stacks' and crystalline oxides' values were calculated beforehand in the DFT code, with the same PAW files. A threshold shift is the vacuum step of a blank, which is the same stack with a layer of HfO₂, less this stack's. The blank's layer has as many cations as this one. What HSE06 adds to the blank is taken from a blank with eight. No cell was tested for whether bonds still join the silica to the hafnia.", "check_against_measurements": "At this dose the method failed its check. With La, Al and Y, mean shifts from the blank were 0.37 V off, where predicting no shift gives 0.29, though the three came out in the measured order. From the stack with no layer, which wasn't the check's zero, they were 0.20 V off. The measured values were interpolated or scaled from other doses, and the other elements and quantities are unchecked at this one. No measured shift was compared for Rb. Measured with Sr alone, in other stacks: the most negative of five caps of unknown dose (Kirsch et al., Applied Physics Letters, 2008), whose shifts were 0.25 to 0.6 V in size (Sivasubramani et al., VLSI Symposium 2007).", "limits": "There is no silicon channel, gate metal or fixed charge, and the layer was put at the interface by hand. The potentials have no explicit long-range electrostatics. PET-MAD's energies favour large dipoles more than r²SCAN's do, so it probably exaggerates differences between layers. The slab's free faces can set its gap. The melt's height is fixed by an assumed volume for each oxide, which the added thickness mostly repeats.", "note": "This is one small glass. Its step scatters from glass to glass by 0.6 to 1.2 V, depending on the layer, so only the mean of many is a prediction. A state's shares are as the DFT code divides it among the atoms, and another division would give other shares.", "zero_of_the_shifts": "The blank only adds HfO₂ to HfO₂, which should shift nothing, yet its vacuum step lies 0.41 ± 0.05 V from that of the stack with no layer, for an unknown cause. So the zero of these shifts is unsure by about that much, and those from the blank were mostly more negative than the measured ones.", "threshold_shift_of_all_cells_V": {"mean": -2.36, "standard_error": 0.113, "cells": 120, "mean_from_the_stack_with_no_layer": -1.944}, "r2SCAN": {"vacuum_step_hafnia_less_silica_eV": -0.037, "slab_gap_eV": 3.423, "highest_filled_state_shares": {"Si": 0.0, "O": 0.94, "Hf": 0.05, "Rb": 0.0, "Sr": 0.02}, "lowest_empty_state_shares": {"Si": 0.2, "O": 0.61, "Hf": 0.01, "Rb": 0.11, "Sr": 0.08}, "threshold_shift_V": -1.225, "largest_force_left_eV_per_angstrom": 0.104, "dopants": {"Rb": {"effective_coordination_number": 5.68, "oxygen_bond_angstrom": 2.958, "share_of_its_oxygens_on_Si": 0.64, "share_of_its_oxygens_on_Hf": 0.4}, "Sr": {"effective_coordination_number": 4.77, "oxygen_bond_angstrom": 2.456, "share_of_its_oxygens_on_Si": 0.32, "share_of_its_oxygens_on_Hf": 0.68}}, "Si_O_Si_bridges": 43, "oxygens_on_one_Si": 10, "O_O_bonds": 0}, "structure_from_the_learned_potentials": {"cell_angstrom": [10.5, 10.5, 31.0], "elements": "Si Si O O Si O Si O Si Si O O O O O O Si O O Si O O Si O O O O O Si O O O O Si O O Si Si O O Si O Si Si O O Si Si O O O O O O Si O O O O O O O Si O O Si O Si Si O O Si O O O Hf Hf O Hf Hf O Hf Hf O O O O O O Hf O O O O O O O O O Hf Hf O O O Hf Hf O O O Hf O O O O Hf O Hf O O Hf Hf O Hf Hf Hf Hf O O O O O Hf O Hf O O O O O Hf O O O Hf Rb O O Sr O Rb Rb O O Rb Sr O O Rb O Sr Sr Rb Sr Sr O", "tags": "101011110001111000100001101100000001100111100011101010011100011000010001112212221112122122111221222121121112122221211122121121211122221121211122111111111111111111111", "positions_angstrom": [[9.107, 4.017, 15.433], [3.743, 7.962, 6.351], [9.715, 8.238, 14.213], [6.683, 7.696, 8.246], [9.447, 9.702, 13.715], [1.082, 7.606, 9.798], [7.565, 8.88, 11.534], [2.772, 5.694, 9.451], [7.82, 4.75, 7.404], [2.595, 2.684, 7.68], [5.491, 1.182, 6.517], [2.309, 0.71, 11.635], [5.327, 5.215, 12.738], [4.083, 0.195, 13.409], [6.529, 9.639, 10.451], [7.615, 5.301, 8.923], [2.109, 6.927, 8.66], [10.08, 1.79, 8.517], [5.99, 6.62, 10.633], [6.416, 6.373, 9.131], [4.412, 10.348, 8.479], [3.906, 3.559, 8.0], [4.159, 0.345, 6.943], [7.931, 0.449, 17.346], [6.857, 7.714, 12.538], [9.396, 4.462, 7.241], [4.028, 2.758, 12.699], [4.761, 0.933, 10.941], [6.806, 7.455, 6.634], [1.114, 6.364, 7.528], [6.284, 1.548, 9.014], [2.072, 2.208, 9.117], [2.573, 7.153, 5.499], [4.028, 4.717, 9.121], [5.128, 5.672, 8.468], [0.243, 4.128, 9.826], [10.174, 8.505, 9.744], [6.64, 1.864, 7.448], [7.368, 5.939, 6.379], [2.613, 5.072, 12.509], [0.724, 0.445, 11.452], [8.157, 9.928, 12.642], [8.236, 1.159, 15.931], [9.496, 8.738, 6.706], [3.752, 9.564, 6.051], [1.523, 3.654, 7.007], [3.78, 1.156, 12.203], [0.505, 2.608, 9.587], [4.407, 4.112, 10.569], [0.493, 5.216, 5.311], [7.879, 5.198, 12.096], [6.892, 3.44, 7.171], [7.572, 4.367, 15.104], [9.544, 8.254, 8.267], [1.056, 6.641, 5.936], [8.88, 8.192, 10.75], [9.268, 0.219, 14.999], [0.276, 9.927, 10.258], [3.296, 7.754, 7.915], [2.926, 1.389, 6.79], [8.011, 1.134, 7.051], [0.217, 10.389, 12.884], [3.958, 4.345, 12.128], [10.473, 7.84, 5.754], [5.292, 7.533, 6.018], [9.605, 1.288, 7.023], [10.063, 10.273, 6.641], [5.512, 0.281, 9.687], [0.107, 3.94, 6.303], [7.954, 8.522, 6.164], [10.096, 2.412, 5.914], [6.598, 6.109, 12.059], [3.047, 0.466, 19.936], [8.701, 9.314, 21.131], [1.947, 4.052, 23.872], [8.666, 0.551, 25.254], [4.128, 10.461, 18.313], [4.665, 7.557, 23.678], [3.42, 0.554, 25.263], [6.08, 2.303, 24.153], [2.96, 7.39, 20.616], [1.798, 5.921, 20.015], [1.937, 9.282, 20.411], [9.917, 4.056, 23.668], [0.526, 2.379, 22.051], [9.916, 0.554, 23.671], [4.716, 2.307, 25.63], [5.889, 9.357, 22.067], [4.665, 0.557, 23.676], [0.833, 5.804, 24.153], [0.436, 0.265, 19.951], [2.224, 6.15, 18.072], [5.58, 0.496, 19.659], [9.914, 7.555, 23.668], [1.946, 7.555, 23.873], [9.779, 5.112, 16.503], [9.964, 2.306, 25.628], [7.524, 9.304, 25.677], [7.523, 5.799, 25.682], [3.837, 7.379, 17.489], [6.08, 9.304, 24.156], [3.915, 1.113, 16.798], [5.507, 5.819, 22.028], [2.273, 2.304, 25.689], [9.664, 7.552, 21.523], [9.794, 0.545, 21.521], [7.948, 4.4, 18.543], [2.274, 9.304, 25.688], [0.612, 9.211, 22.046], [3.418, 7.554, 25.265], [7.195, 0.553, 23.862], [4.666, 4.061, 23.678], [1.945, 0.554, 23.875], [3.387, 9.442, 21.813], [0.833, 2.303, 24.157], [3.47, 2.258, 21.708], [6.493, 5.797, 19.266], [5.959, 2.255, 22.024], [9.965, 9.3, 25.628], [8.669, 7.55, 25.254], [9.73, 4.068, 21.555], [7.522, 2.301, 25.677], [4.594, 0.625, 21.535], [4.72, 7.755, 21.622], [0.832, 9.303, 24.156], [9.449, 5.536, 18.415], [7.196, 4.054, 23.863], [3.033, 4.539, 20.566], [5.244, 8.997, 17.525], [0.579, 5.786, 21.991], [7.192, 7.551, 23.87], [3.418, 4.053, 25.264], [9.964, 5.801, 25.625], [8.668, 4.051, 25.253], [0.192, 4.428, 19.713], [0.304, 7.52, 19.863], [4.715, 5.804, 25.64], [8.796, 2.289, 20.99], [2.272, 5.804, 25.684], [4.677, 3.883, 21.567], [8.162, 7.024, 18.423], [5.677, 4.053, 19.824], [4.717, 9.306, 25.634], [6.078, 5.801, 24.161], [5.168, 3.609, 16.419], [5.353, 6.021, 17.692], [3.665, 7.647, 15.63], [10.44, 5.005, 11.915], [9.139, 2.524, 16.193], [0.007, 9.261, 17.317], [3.512, 8.01, 12.221], [10.016, 3.928, 14.098], [8.619, 5.798, 21.02], [7.317, 7.016, 15.56], [7.19, 2.256, 19.296], [0.134, 1.891, 11.055], [6.928, 1.425, 15.02], [1.338, 6.304, 15.009], [2.681, 8.966, 18.392], [7.235, 9.221, 19.12], [5.22, 10.122, 15.306], [1.409, 1.857, 14.783], [7.084, 3.081, 13.18], [1.822, 2.446, 20.028], [5.772, 7.531, 19.952]]}, "structure_after_r2SCAN": {"cell_angstrom": [10.5, 10.5, 31.0], "elements": "Si Si O O Si O Si O Si Si O O O O O O Si O O Si O O Si O O O O O Si O O O O Si O O Si Si O O Si O Si Si O O Si Si O O O O O O Si O O O O O O O Si O O Si O Si Si O O Si O O O Hf Hf O Hf Hf O Hf Hf O O O O O O Hf O O O O O O O O O Hf Hf O O O Hf Hf O O O Hf O O O O Hf O Hf O O Hf Hf O Hf Hf Hf Hf O O O O O Hf O Hf O O O O O Hf O O O Hf Rb O O Sr O Rb Rb O O Rb Sr O O Rb O Sr Sr Rb Sr Sr O", "tags": "101011110001111000100001101100000001100111100011101010011100011000010001112212221112122122111221222121121112122221211122121121211122221121211122111111111111111111111", "positions_angstrom": [[9.449, 3.993, 15.326], [3.743, 7.962, 6.351], [9.967, 8.055, 13.839], [6.683, 7.696, 8.246], [9.641, 9.572, 13.572], [1.075, 7.573, 9.798], [7.617, 8.869, 11.511], [2.755, 5.673, 9.423], [7.82, 4.75, 7.404], [2.595, 2.684, 7.68], [5.491, 1.182, 6.517], [2.367, 0.737, 11.454], [5.413, 5.201, 12.718], [3.99, 0.248, 13.383], [6.586, 9.649, 10.433], [7.615, 5.301, 8.923], [2.109, 6.927, 8.66], [10.08, 1.79, 8.517], [6.02, 6.625, 10.632], [6.416, 6.373, 9.131], [4.412, 10.348, 8.479], [3.906, 3.559, 8.0], [4.159, 0.345, 6.943], [8.267, 0.482, 17.219], [6.886, 7.739, 12.52], [9.396, 4.462, 7.241], [3.941, 2.786, 12.643], [4.838, 0.932, 10.962], [6.806, 7.455, 6.634], [1.114, 6.364, 7.528], [6.284, 1.548, 9.014], [2.072, 2.208, 9.117], [2.573, 7.153, 5.499], [4.028, 4.717, 9.121], [5.128, 5.672, 8.468], [0.233, 4.131, 9.87], [10.191, 8.501, 9.729], [6.64, 1.864, 7.448], [7.368, 5.939, 6.379], [2.724, 5.183, 12.454], [0.796, 0.433, 11.35], [8.278, 9.893, 12.604], [8.58, 1.099, 15.775], [9.496, 8.738, 6.706], [3.752, 9.564, 6.051], [1.523, 3.654, 7.007], [3.776, 1.196, 12.15], [0.501, 2.618, 9.6], [4.452, 4.126, 10.548], [0.493, 5.216, 5.311], [7.995, 5.297, 12.048], [6.892, 3.44, 7.171], [7.909, 4.279, 14.998], [9.544, 8.254, 8.267], [1.056, 6.641, 5.936], [8.912, 8.172, 10.72], [9.513, -0.029, 14.938], [0.309, 9.932, 10.153], [3.296, 7.754, 7.915], [2.926, 1.389, 6.79], [8.011, 1.134, 7.051], [0.363, 10.346, 12.778], [4.036, 4.372, 12.116], [10.473, 7.84, 5.754], [5.292, 7.533, 6.018], [9.605, 1.288, 7.023], [10.063, 10.273, 6.641], [5.532, 0.27, 9.692], [0.107, 3.94, 6.303], [7.954, 8.522, 6.164], [10.096, 2.412, 5.914], [6.652, 6.112, 12.051], [3.418, 0.49, 19.564], [9.094, 9.261, 20.754], [2.35, 4.017, 23.454], [9.07, 0.516, 24.836], [4.472, 10.476, 17.923], [5.069, 7.521, 23.26], [3.823, 0.518, 24.845], [6.484, 2.267, 23.735], [3.106, 7.398, 20.393], [2.128, 5.886, 19.62], [2.342, 9.333, 20.05], [10.321, 4.02, 23.249], [0.912, 2.338, 21.634], [10.32, 0.518, 23.253], [5.119, 2.271, 25.212], [6.264, 9.254, 21.581], [5.069, 0.521, 23.257], [1.237, 5.768, 23.735], [0.804, 0.24, 19.543], [2.736, 6.135, 17.734], [5.911, 0.501, 19.272], [10.318, 7.519, 23.25], [2.35, 7.52, 23.455], [10.106, 5.072, 16.388], [10.368, 2.27, 25.21], [7.928, 9.269, 25.259], [7.927, 5.764, 25.264], [4.304, 7.387, 17.17], [6.484, 9.268, 23.737], [4.186, 1.137, 16.442], [5.911, 5.809, 21.491], [2.677, 2.268, 25.271], [10.034, 7.477, 21.151], [10.159, 0.501, 21.121], [8.224, 4.411, 18.401], [2.678, 9.268, 25.27], [0.99, 9.158, 21.621], [3.822, 7.518, 24.847], [7.599, 0.518, 23.444], [5.069, 4.025, 23.26], [2.349, 0.518, 23.457], [3.76, 9.463, 21.452], [1.236, 2.267, 23.739], [3.817, 2.238, 21.341], [6.662, 5.729, 18.892], [6.334, 2.244, 21.591], [10.368, 9.264, 25.21], [9.073, 7.514, 24.836], [10.1, 3.986, 21.176], [7.926, 2.265, 25.258], [4.962, 0.631, 21.136], [4.981, 7.727, 21.207], [1.236, 9.267, 23.738], [9.693, 5.622, 18.294], [7.6, 4.018, 23.445], [3.334, 4.538, 20.262], [5.634, 9.076, 17.088], [0.945, 5.78, 21.601], [7.596, 7.516, 23.452], [3.822, 4.018, 24.846], [10.368, 5.765, 25.207], [9.072, 4.015, 24.834], [0.547, 4.371, 19.36], [0.445, 7.258, 19.33], [5.119, 5.768, 25.221], [9.149, 2.225, 20.643], [2.676, 5.768, 25.266], [5.004, 3.854, 21.162], [8.298, 7.019, 18.169], [5.823, 3.956, 19.328], [5.121, 9.27, 25.216], [6.482, 5.765, 23.743], [5.376, 3.61, 15.847], [5.731, 5.927, 17.193], [4.039, 7.66, 15.302], [10.657, 5.314, 11.871], [9.569, 2.429, 15.943], [0.256, 9.175, 17.172], [3.563, 8.002, 12.566], [10.264, 3.958, 13.908], [8.997, 5.751, 20.689], [7.644, 6.951, 15.355], [7.504, 2.249, 18.964], [0.11, 1.854, 11.03], [7.327, 1.404, 14.803], [1.706, 6.154, 15.009], [3.067, 8.948, 18.064], [7.452, 9.174, 18.922], [5.596, 10.141, 14.92], [1.767, 1.705, 14.804], [7.959, 3.029, 12.982], [2.191, 2.452, 19.614], [5.68, 7.489, 19.339]]}, "run_times": ["melt and quench of 2 cells with the learned potential PET-MAD, 64 runs (165 atoms): 2,137 to 5,387 s each on 4 vCPUs (AMD EPYC, Intel Xeon).", "r²SCAN relaxation, 121 runs (165 atoms): 129 to 1,321 s each on 16 vCPUs (AMD EPYC, Intel Xeon).", "HSE06 single point, 4 runs (165 atoms): 450 to 978 s each on 16 vCPUs (AMD EPYC, Intel Xeon)."]}